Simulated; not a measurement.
{"material": "amorphous SiO₂/largely crystalline HfO₂ with an oxide layer of 50% B and 50% Bi", "family": "dipole layers between amorphous silica and largely crystalline hafnia", "design": {"dopant": "Bi", "codopant": "B", "share": 50}, "added_cations_1e14_per_cm2": {"B": 3.63, "Bi": 3.63}, "method": "Learned potentials made this structure. NEP89 quenched the two films, and PET-MAD relaxed them, and then, with every mass set to 25 u, melted the middle of the stack at 5000 K, held it at 3200 K for 4.5 ps, cooled it to 1400 K in 9 ps and then to 100 K, and relaxed it. r²SCAN at 500 eV (PAW, Γ point, dipole correction) then relaxed it for up to 12 steps, towards 0.12 eV/Å. Atoms tagged 0 stayed where the potentials put them, and those tagged 2 moved as one body. The undoped stacks' and crystalline oxides' values were calculated beforehand in the DFT code, with the same PAW files. A threshold shift is the vacuum step of a blank, which is the same stack with a layer of HfO₂, less this stack's.", "check_against_measurements": "This method missed its check: for six elements, differences between mean shifts were 0.32 V off, where 0.25 was allowed and predicting no change gives 0.44. That supports a large change's direction, and not its size. The other quantities are unchecked. No measured shift was compared for B. No measured shift was compared for Bi.", "limits": "There is no silicon channel, gate metal or fixed charge, and the layer was put at the interface by hand. The potentials have no explicit long-range electrostatics. PET-MAD's energies favour large dipoles more than r²SCAN's do, so it probably exaggerates differences between layers. The slab's free faces can set its gap. The melt's height is fixed by an assumed volume for each oxide, which the added thickness mostly repeats.", "note": "This is one small glass. Its step scatters from glass to glass by 0.6 to 1.2 V, depending on the layer, so only the mean of many is a prediction. A state's shares are as the DFT code divides it among the atoms, and another division would give other shares.", "zero_of_the_shifts": "The blank only adds HfO₂ to HfO₂, which should shift nothing, yet its vacuum step lies 0.26 ± 0.05 V from that of the stack with no layer, for an unknown cause. So the zero of these shifts is unsure by about that much, and those from the blank were mostly more negative than the measured ones.", "threshold_shift_of_all_cells_V": {"mean": -0.601, "standard_error": 0.066, "cells": 128, "mean_from_the_stack_with_no_layer": -0.336}, "r2SCAN": {"vacuum_step_hafnia_less_silica_eV": -1.138, "slab_gap_eV": 3.582, "highest_filled_state_shares": {"O": 0.93, "Si": 0.0, "Hf": 0.04, "Bi": 0.03, "B": 0.0}, "lowest_empty_state_shares": {"O": 0.41, "Si": 0.0, "Hf": 0.12, "Bi": 0.46, "B": 0.01}, "threshold_shift_V": -0.488, "largest_force_left_eV_per_angstrom": 0.866, "dopants": {"B": {"effective_coordination_number": 2.96, "oxygen_bond_angstrom": 1.378, "share_of_its_oxygens_on_Si": 0.09, "share_of_its_oxygens_on_Hf": 0.82}, "Bi": {"effective_coordination_number": 3.6, "oxygen_bond_angstrom": 2.165, "share_of_its_oxygens_on_Si": 0.0, "share_of_its_oxygens_on_Hf": 0.92}}, "Si_O_Si_bridges": 45, "oxygens_on_one_Si": 6, "O_O_bonds": 0}, "structure_from_the_learned_potentials": {"cell_angstrom": [10.5, 10.5, 29.0], "elements": "O Si O O O O O O O O O O O Si Si Si O O Si Si O O O O Si Si O Si Si O Si O Si O O O O Si O Si Si O O O Si O O O O O Si O O O O O O O Si O Si O Si O O Si Si Si Si O O O O Hf O O O Hf O O O Hf O O Hf O O Hf Hf O O Hf O O O O Hf O O O O Hf Hf O Hf O Hf Hf O Hf O O O Hf O O Hf O O Hf O O O Hf Hf O Hf O O O O Hf Hf O O Hf O O O O O Hf O O O O Bi B O O O O B O B O B O O Bi O Bi O Bi", "tags": "10011000111011110011001000001110011011000111110101101001111000011100110012112122211122112221111112212122222121121222112122112111221221122111222111111111111111111111", "positions_angstrom": [[7.97, 8.888, 12.229], [8.002, 7.991, 5.99], [7.133, 3.147, 7.361], [8.038, 6.457, 9.354], [1.464, 6.221, 10.734], [8.863, 3.274, 5.453], [6.727, 7.056, 5.604], [1.797, 2.548, 8.44], [10.21, 7.413, 12.206], [4.792, 4.921, 16.111], [3.422, 7.607, 9.787], [3.029, 1.208, 6.526], [2.139, 8.466, 11.882], [7.391, 10.089, 13.174], [9.856, 3.278, 11.784], [4.756, 8.876, 14.445], [7.755, 9.486, 5.328], [6.931, 1.698, 5.104], [5.05, 4.624, 11.379], [3.193, 9.682, 11.911], [6.109, 5.636, 7.736], [7.339, 0.576, 7.465], [10.395, 3.467, 10.254], [2.779, 5.827, 8.342], [5.842, 5.8, 6.149], [6.678, 1.872, 8.232], [9.803, 2.257, 7.909], [6.895, 0.259, 5.906], [4.457, 8.767, 9.39], [1.924, 6.374, 13.408], [1.32, 7.084, 12.107], [10.271, 7.116, 8.121], [10.006, 3.238, 6.59], [2.294, 0.525, 11.769], [5.592, 3.083, 11.44], [5.298, 10.439, 5.908], [6.062, 5.471, 10.434], [6.92, 2.163, 11.345], [10.113, 4.796, 7.036], [2.876, 5.554, 6.742], [8.895, 7.682, 8.78], [7.131, 1.846, 9.766], [8.256, 2.989, 11.818], [4.49, 7.319, 14.516], [9.44, 8.711, 11.589], [0.218, 2.01, 12.424], [8.03, 8.326, 7.575], [3.639, 4.888, 10.613], [1.516, 6.285, 6.157], [8.579, 0.176, 14.085], [0.716, 0.712, 11.552], [4.183, 9.732, 8.074], [6.791, 0.808, 12.24], [0.881, 2.665, 5.941], [4.234, 6.1, 6.018], [9.293, 8.675, 9.979], [3.872, 9.704, 13.363], [4.342, 9.69, 10.742], [2.836, 6.104, 9.895], [3.01, 3.944, 6.549], [10.464, 6.344, 6.698], [6.355, 4.455, 5.334], [4.367, 0.51, 7.112], [10.228, 4.388, 12.895], [0.384, 0.956, 9.985], [6.437, 6.37, 9.161], [2.219, 2.569, 6.86], [7.271, 3.165, 5.748], [0.348, 2.337, 9.153], [5.83, 7.9, 9.2], [9.401, 7.14, 5.691], [5.075, 1.674, 8.014], [7.674, 10.067, 19.315], [9.152, 10.107, 23.468], [3.93, 7.33, 20.222], [3.107, 6.773, 17.49], [5.651, 8.644, 22.074], [9.03, 6.105, 19.741], [2.152, 0.867, 21.888], [2.152, 3.392, 22.076], [7.402, 0.901, 23.844], [3.553, 5.475, 14.236], [9.717, 4.531, 15.512], [9.215, 7.214, 18.022], [7.401, 7.525, 22.364], [3.9, 6.151, 23.835], [4.415, 1.445, 15.736], [5.888, 3.27, 19.587], [2.152, 10.109, 23.469], [3.903, 8.959, 23.895], [9.15, 0.861, 21.885], [5.72, 10.487, 19.848], [7.388, 1.996, 20.294], [0.604, 1.929, 15.696], [9.147, 1.856, 17.823], [7.844, 2.438, 15.606], [9.202, 0.986, 19.695], [3.902, 0.901, 23.839], [2.152, 8.642, 22.077], [7.217, 5.211, 16.025], [5.652, 6.118, 21.883], [5.738, 6.405, 19.686], [3.901, 2.276, 22.368], [9.151, 3.387, 22.079], [5.652, 4.86, 23.464], [7.398, 3.711, 23.894], [3.9, 7.528, 22.366], [9.102, 0.781, 15.877], [7.4, 8.959, 23.891], [3.428, 8.332, 18.628], [3.558, 10.183, 19.629], [0.403, 3.708, 23.894], [9.612, 4.609, 18.596], [5.652, 10.11, 23.468], [9.153, 8.638, 22.076], [0.399, 6.149, 23.844], [0.974, 3.676, 14.447], [7.169, 4.874, 19.902], [9.155, 6.111, 21.883], [2.26, 1.245, 19.75], [2.146, 6.116, 21.885], [3.902, 3.71, 23.894], [0.422, 2.033, 20.252], [8.624, 3.793, 17.098], [0.401, 7.522, 22.369], [1.982, 4.904, 15.688], [6.185, 1.758, 16.58], [9.749, 9.585, 16.708], [0.402, 8.958, 23.896], [7.401, 6.152, 23.836], [6.66, 3.408, 17.729], [2.151, 4.86, 23.467], [7.4, 2.274, 22.37], [7.464, 7.392, 20.197], [5.51, 1.348, 18.476], [0.402, 2.273, 22.368], [5.651, 3.393, 22.074], [7.246, 0.126, 16.551], [4.604, 4.762, 19.314], [3.891, 2.3, 20.247], [5.654, 0.867, 21.887], [9.152, 4.859, 23.468], [0.399, 0.899, 23.84], [0.046, 9.956, 19.782], [1.855, 1.669, 17.799], [0.118, 7.533, 20.213], [3.065, 4.75, 17.575], [1.599, 1.336, 16.515], [5.496, 8.758, 18.752], [6.002, 6.382, 17.644], [1.437, 8.587, 18.543], [2.324, 0.313, 15.93], [3.691, 0.304, 15.841], [4.986, 5.178, 12.875], [0.49, 8.692, 19.528], [10.34, 9.971, 12.018], [5.987, 5.506, 16.596], [4.302, 9.552, 15.903], [9.019, 7.382, 15.098], [7.495, 8.659, 17.594], [6.279, 9.359, 14.112], [0.097, 7.662, 16.46], [2.684, 3.707, 13.606], [8.398, 5.655, 14.215]]}, "structure_after_r2SCAN": {"cell_angstrom": [10.5, 10.5, 29.0], "elements": "O Si O O O O O O O O O O O Si Si Si O O Si Si O O O O Si Si O Si Si O Si O Si O O O O Si O Si Si O O O Si O O O O O Si O O O O O O O Si O Si O Si O O Si Si Si Si O O O O Hf O O O Hf O O O Hf O O Hf O O Hf Hf O O Hf O O O O Hf O O O O Hf Hf O Hf O Hf Hf O Hf O O O Hf O O Hf O O Hf O O O Hf Hf O Hf O O O O Hf Hf O O Hf O O O O O Hf O O O O Bi B O O O O B O B O B O O Bi O Bi O Bi", "tags": "10011000111011110011001000001110011011000111110101101001111000011100110012112122211122112221111112212122222121121222112122112111221221122111222111111111111111111111", "positions_angstrom": [[7.949, 9.112, 12.213], [8.002, 7.991, 5.99], [7.133, 3.147, 7.361], [8.046, 6.462, 9.362], [1.468, 6.38, 10.772], [8.863, 3.274, 5.453], [6.727, 7.056, 5.604], [1.797, 2.548, 8.44], [10.176, 7.572, 12.149], [5.192, 5.428, 15.794], [3.393, 7.673, 9.737], [3.029, 1.208, 6.526], [2.261, 8.549, 12.062], [7.391, 10.353, 13.145], [9.853, 3.376, 11.717], [4.728, 9.343, 14.41], [7.755, 9.486, 5.328], [6.931, 1.698, 5.104], [5.052, 4.8, 11.443], [3.234, 9.839, 11.867], [6.109, 5.636, 7.736], [7.339, 0.576, 7.465], [10.406, 3.56, 10.183], [2.779, 5.827, 8.342], [5.842, 5.8, 6.149], [6.678, 1.872, 8.232], [9.803, 2.257, 7.909], [6.895, 0.259, 5.906], [4.473, 8.792, 9.376], [1.676, 6.489, 13.53], [1.302, 7.243, 12.14], [10.271, 7.116, 8.121], [10.006, 3.238, 6.59], [2.295, 0.63, 11.579], [5.58, 3.262, 11.545], [5.298, 10.439, 5.908], [6.052, 5.528, 10.413], [6.883, 2.33, 11.332], [10.113, 4.796, 7.036], [2.876, 5.554, 6.742], [8.895, 7.682, 8.78], [7.074, 1.967, 9.766], [8.253, 3.104, 11.757], [4.41, 7.797, 14.407], [9.404, 8.888, 11.549], [0.22, 2.115, 12.315], [8.03, 8.326, 7.575], [3.618, 5.024, 10.694], [1.516, 6.285, 6.157], [8.577, 0.605, 13.902], [0.708, 0.817, 11.482], [4.183, 9.732, 8.074], [6.697, 0.959, 12.172], [0.881, 2.665, 5.941], [4.234, 6.1, 6.018], [9.247, 8.737, 9.95], [3.947, 10.172, 13.264], [4.388, 9.71, 10.724], [2.815, 6.178, 9.893], [3.01, 3.944, 6.549], [10.464, 6.344, 6.698], [6.355, 4.455, 5.334], [4.367, 0.51, 7.112], [10.197, 4.555, 12.745], [0.309, 1.0, 9.933], [6.445, 6.396, 9.142], [2.219, 2.569, 6.86], [7.271, 3.165, 5.748], [0.338, 2.385, 9.132], [5.839, 7.922, 9.186], [9.401, 7.14, 5.691], [5.075, 1.674, 8.014], [7.653, 10.922, 18.926], [9.078, 10.989, 23.055], [3.886, 8.225, 19.767], [3.101, 7.506, 17.199], [5.578, 9.526, 21.662], [8.941, 6.985, 19.372], [2.078, 1.749, 21.475], [2.079, 4.274, 21.663], [7.329, 1.783, 23.431], [3.8, 5.858, 14.404], [9.938, 5.442, 15.317], [9.14, 8.042, 17.645], [7.327, 8.407, 21.951], [3.826, 7.034, 23.423], [4.563, 1.923, 15.315], [5.821, 4.106, 19.176], [2.078, 10.991, 23.056], [3.829, 9.842, 23.483], [9.076, 1.743, 21.472], [5.67, 11.375, 19.42], [7.328, 2.857, 19.889], [0.598, 2.682, 15.398], [9.225, 2.656, 17.471], [7.961, 3.309, 15.202], [9.155, 1.831, 19.322], [3.828, 1.783, 23.426], [2.078, 9.524, 21.664], [7.518, 6.08, 15.873], [5.579, 7.0, 21.47], [5.654, 7.288, 19.25], [3.828, 3.158, 21.956], [9.078, 4.269, 21.667], [5.578, 5.743, 23.052], [7.325, 4.593, 23.481], [3.827, 8.41, 21.953], [9.14, 1.611, 15.511], [7.327, 9.841, 23.478], [3.471, 9.24, 18.062], [3.542, 11.008, 19.208], [0.329, 4.59, 23.481], [9.67, 5.455, 18.357], [5.579, 10.992, 23.055], [9.08, 9.52, 21.663], [0.325, 7.031, 23.431], [1.102, 4.527, 14.288], [7.066, 5.747, 19.488], [9.082, 6.993, 21.47], [2.172, 2.029, 19.363], [2.072, 6.998, 21.473], [3.829, 4.593, 23.481], [0.366, 2.922, 19.852], [8.77, 4.592, 16.827], [0.328, 8.404, 21.957], [2.265, 5.33, 15.882], [6.21, 2.707, 16.149], [9.731, 10.404, 16.394], [0.329, 9.84, 23.483], [7.328, 7.034, 23.423], [6.848, 4.191, 17.435], [2.078, 5.742, 23.054], [7.327, 3.156, 21.957], [7.366, 8.262, 19.802], [5.463, 2.247, 18.04], [0.328, 3.155, 21.955], [5.578, 4.276, 21.661], [7.26, 1.083, 16.251], [4.482, 5.572, 18.808], [3.804, 3.13, 19.84], [5.581, 1.75, 21.474], [9.078, 5.741, 23.055], [0.326, 1.781, 23.427], [0.171, 10.884, 19.402], [1.914, 2.533, 17.432], [0.065, 8.448, 19.804], [2.508, 5.721, 17.925], [1.628, 2.147, 16.169], [5.513, 9.622, 18.355], [5.99, 7.229, 17.228], [1.461, 9.419, 18.154], [2.334, 1.097, 15.613], [3.689, 0.934, 15.547], [5.077, 5.52, 12.863], [0.518, 9.585, 19.134], [10.375, 10.069, 12.0], [6.181, 6.235, 16.308], [4.132, 10.079, 15.811], [9.074, 8.169, 14.726], [7.463, 9.539, 17.149], [6.306, 9.698, 14.192], [0.077, 8.493, 16.145], [2.868, 4.152, 13.718], [8.525, 6.354, 13.952]]}, "run_times": ["melt and quench of 2 cells with the learned potential PET-MAD, 64 runs (164 atoms): 2,165 to 8,249 s each on 4 vCPUs (AMD EPYC, Intel Xeon).", "r²SCAN relaxation, 128 runs (164 atoms): 113 to 926 s each on 16 vCPUs (AMD EPYC, Intel Xeon).", "HSE06 single point, 4 runs (164 atoms): 850 to 1,168 s each on 16 vCPUs (Intel Xeon)."]}